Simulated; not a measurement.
{"formula": "SrLaMgTaO6", "space_group": "Pc", "property": "point defect", "of": {"defect": "Co on Mg's site"}, "method": {"name": "HSE06 supercell at one k-point, with the atoms held where r²SCAN left them after a search in PBEsol, and corrected for its size", "program": "VASP 6.6.1, with our DFT code for the band gap and the permittivities, and pydefect 0.10.1 for the correction", "known_error": "Twelve levels of V to Ni in five semiconductors, none an oxide or halide, lay 0.2 eV too near the valence band on average and up to 0.75."}, "notes": ["Charges from +3 to −1 were calculated, in a supercell of 80 atoms whose images lie 11.3 Å apart. There, at one mean-value k-point, away from Γ, VASP relaxed 25 defect structures with PBEsol, and then, with r²SCAN, the best at each charge that the defect held. A relaxation stops, often at its first step in the second functional, once it is predicted to gain under 4 meV more in the first or 8 meV in the second, and that gain is counted. One that runs out of steps may have up to 50 meV left. The size correction (after Kumagai and Oba) uses a static permittivity of 23 to 25 by axis.", "Only the nearest neighbours are listed, so longer bonds may be left out.", "In such a compound of Ta, HSE06's gap may be too wide as well as too narrow, and the levels' depths err with it.", "The remaining notes are on the crystal's structure and ground state.", "In a wide-gap oxide of Ti, V, Nb, Ta, Mo or W, the gap in r²SCAN is typically 0 to 15% below the measured edge of absorption, by our tests."], "caution": "Some of these results are doubtful; see the notes after them.", "values": {"host_band_gap_eV": 5.8, "stable_charges": [3, 2, 1, 0, -1], "transition_levels": [{"charges": "+3/+2", "above_valence_band_eV": 0.18, "below_conduction_band_eV": 5.62}, {"charges": "+2/+1", "above_valence_band_eV": 0.89, "below_conduction_band_eV": 4.92}, {"charges": "+1/0", "above_valence_band_eV": 1.59, "below_conduction_band_eV": 4.21}, {"charges": "0/-1", "above_valence_band_eV": 4.93, "below_conduction_band_eV": 0.87}]}, "structure": {"cell": {"a": 5.629, "b": 5.666, "c": 9.751, "beta": 125.24}, "sites": [["Sr", "2a", 0, 0.2248, 0], ["La", "2a", 0.4856, 0.2854, 0.4982], ["Mg", "2a", 0.2448, 0.248, 0.7501], ["Ta", "2a", 0.7448, 0.247, 0.2497], ["O", "2a", 0.0004, 0.4804, 0.7882], ["O", "2a", 0.068, 0.0427, 0.2914], ["O", "2a", 0.4407, 0.4652, 0.2169], ["O", "2a", 0.5013, 0.0345, 0.7092], ["O", "2a", 0.5651, 0.2691, 0.0067], ["O", "2a", 0.9074, 0.2355, 0.4943]], "relaxed_in": "r²SCAN", "starting_structure": "a calculated one from the Materials Project"}, "ground_state": {"method": "r²SCAN", "program": "our DFT code", "energy_above_hull_meV_per_atom": 0, "magnetic_order": "none"}, "notes_on_the_results": {"notes": ["VASP then ran HSE06 on five of the defect's structures and on the perfect cell, with the atoms held. Those are the states that were stable in r²SCAN or might become so, with any other spin that lay lowest in PBEsol but that neither of the two could hold, and the hybrid hasn't tested any other charge. The valence-band top is the perfect cell's highest level, moved by r²SCAN's step from its k-point to the true top, and the gap of 5.8 eV is HSE06's by our DFT code. These values leave out spin–orbit coupling, which narrows the ground state's gap by 0.04 eV.", "As the Fermi level rises through the gap, the defect's charge goes from +3 to +2, then +1, then 0, then −1. (+3/+2) lies 0.18 eV above the valence-band top and 5.62 eV below the conduction-band bottom. (+2/+1) lies 0.89 eV above the valence-band top and 4.92 eV below the conduction-band bottom. (+1/0) lies 1.59 eV above the valence-band top and 4.21 eV below the conduction-band bottom. (0/−1) lies 4.93 eV above the valence-band top and 0.87 eV below the conduction-band bottom.", "Counting from the valence-band top, the study from r²SCAN's energies, in the same gap, has (+3/+2) at 0.87 eV; (+2/+1) at 1.44 eV; (+1/0) at 2.41 eV; (0/−1) at 4.40 eV.", "At a charge of +1, it has 6 O at 1.97 Å, where Mg had 6 O at 2.09 Å. At a charge of 0, with three unpaired electrons and 92% of the atoms' spin on one Co, it has 6 O at 2.08 to 2.12 Å, where Mg had 6 O at 2.09 Å. At a charge of +2, with one unpaired electron and 84% of the atoms' spin on one Co, it has 6 O at 1.92 to 1.95 Å, where Mg had 6 O at 2.09 Å. At a charge of −1, with two unpaired electrons and 91% of the atoms' spin on one Co, it has 6 O at 2.10 to 2.16 Å, where Mg had 6 O at 2.09 Å. At a charge of +3, with two unpaired electrons and 82% of the atoms' spin on one Co, it has 6 O at 1.86 to 1.94 Å, where Mg had 6 O at 2.09 Å.", "At a charge of +3, HSE06 leaves a force of 0.7 eV/Å, net of any in the perfect cell, on an atom, so that state might gain up to some tenths of an eV by relaxing.", "Where Co has a partly filled d or f shell, its levels are less sure, since its structures and spins come from semilocal functionals, and a hybrid too can misplace such a shell. Much of the conduction-band bottom lies on La, whose 4f levels r²SCAN misplaces, so the defect's levels are less sure than usual. That near the valence-band top, and at so high a charge, (+3/+2) may not lie in the gap at all, given the error of the correction for the cell's size."]}, "run_times": {"this_property": ["Our DFT code, r²SCAN single point (20 atoms, 36 k-points): 13 s on 4 vCPUs (Intel Xeon).", "Our DFT code, HSE06 single point with band energies (20 atoms, 24 k-points, bands at 2 k-points): 91 s on 16 vCPUs (AMD EPYC).", "Our DFT code, r²SCAN single point with band energies (20 atoms, 80 k-points, bands at 4 k-points): 25 s on 4 vCPUs (Intel Xeon).", "Our DFT code, r²SCAN DFPT Γ-point phonons, permittivity and Born charges with their ground state (20 atoms, 36 k-points, further k-points of its own for the field's response): 65 s on 16 vCPUs (AMD EPYC).", "pydefect, finite-size charge corrections, 32 runs: 2 to 4 s each on 4 vCPUs, summing to 82 s.", "Its runs, timed or not, include those on the perfect crystal, and the semilocal search for the defect's structures."]}}